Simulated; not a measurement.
{"formula": "Sr2ZnPoO6", "space_group": "C2/m", "property": "relaxed structure and formation energy", "method": {"name": "r²SCAN", "program": "our DFT code", "known_error": "On oxides and halides in our tests, it missed measured formation enthalpies by 0.07 eV per atom and volumes by 1% on average."}, "notes": ["A learned potential took the relaxation's first steps, and DFT finished it. No distortion of lower symmetry was looked for, except any that an order of spins or orbitals brings, so the crystal may be unstable against one.", "The values with spin–orbit coupling rest on a further run, with no atom moved. All the others leave it out. In our tests on six compounds, our DFT code and VASP differed by 0.01 eV per atom on average in the coupling's effect on the formation energy.", "The hull is built from a list of measured and predicted phases of these elements, in the same method. Most of those were relaxed by a learned potential and then loosely by DFT, which in a few left the potential's cell as it was.", "Without spin–orbit coupling, which lowers free atoms of Tl, Pb, Bi and Po, the cohesive energy is too high.", "The density takes Po's mass number as 209.", "A label such as O1 counts that element's sites, in the structure's order.", "Our list of phases has no other structure of this formula, so none was compared.", "Nearly all the compounds of Po from which the hull is built are copies of like elements' compounds, so a missing competing phase is likelier than usual.", "Polonium has no stable isotope, so this crystal is radioactive.", "The gap of an oxide of Zn, Cd, In or tetravalent Sn in r²SCAN is often half the real one."], "values": {"formation_energy_eV_per_atom": -1.995, "energy_above_hull_meV_per_atom": 0, "cohesive_energy_eV_per_atom": 4.42, "band_gap_eV": 0.85, "gap_is_direct": true, "least_direct_gap_eV": 0.85, "density_g_per_cm3": 6.76, "volume_Å3_per_atom": 13.4, "magnetic_order": "none", "formation_energy_with_spin_orbit_eV_per_atom": -1.923, "band_gap_with_spin_orbit_eV": 0.87, "least_direct_gap_with_spin_orbit_eV": 0.87, "dimensions_of_bonding": 3, "is_polar": false, "nearest_neighbours_Å": {"Po–O": 2.04, "Zn–O": 2.08, "Sr–O": 2.51}, "neighbours": {"Sr": "11 O at 2.51 to 3.14 Å [1 more O at 3.29 Å]", "Zn": "6 O (2 at 2.08 and 4 at 2.09 Å) [ZnO₆ octahedron]", "Po": "6 O (4 at 2.04 and 2 at 2.05 Å) [PoO₆ octahedron]", "O1": "1 Po at 2.05 Å, 1 Zn at 2.08 Å (Po–O–Zn 156°) and 3 Sr (1 at 2.51 and 2 at 2.90 Å)", "O2": "1 Po at 2.04 Å, 1 Zn at 2.09 Å (Po–O–Zn 161°) and 4 Sr (2 at 2.62, 1 at 3.12 and 1 at 3.14 Å)"}, "shortest_distances_of_other_pairs_Å": {"Sr–Po": 3.49, "Sr–Zn": 3.5}, "lowest_mixture_of_other_formulas": [{"formula": "Sr3PoO6", "space_group": "P2_1/c", "share_of_atoms": 0.625, "formation_energy_eV_per_atom": -2.33, "structure_is_by_analogy": true}, {"formula": "ZnO", "space_group": "P6_3mc", "share_of_atoms": 0.2, "formation_energy_eV_per_atom": -1.636, "structure_is_from": "the Materials Project"}, {"formula": "SrPo3O8", "space_group": "C2/c", "share_of_atoms": 0.15, "formation_energy_eV_per_atom": -1.384, "structure_is_by_analogy": true}, {"formula": "O2", "space_group": "C2/m", "share_of_atoms": 0.025, "formation_energy_eV_per_atom": -0.028, "structure_is_from": "the Materials Project"}], "energy_above_that_mixture_meV_per_atom": -3}, "structure": {"cell": {"a": 9.93, "b": 5.724, "c": 5.8, "beta": 125.64}, "sites": [["Sr", "4i", 0.2508, 0, 0.7436], ["Zn", "2a", 0, 0, 0], ["Po", "2d", 0, 0.5, 0.5], ["O", "4i", 0.2524, 0, 0.1775], ["O", "8j", 0.0412, 0.251, 0.2953]], "relaxed_in": "r²SCAN", "before_relaxation": {"source": "a guess, made by putting other elements into another crystal's structure, with its cell estimated from like compounds, by learned potentials and a fit to DFT's volumes", "space_group": "C2/m", "cell": {"a": 9.906, "b": 5.707, "c": 5.785, "beta": 125.59}, "sites": [["Sr", "4i", 0.2508, 0, 0.7433], ["Zn", "2a", 0, 0, 0], ["Po", "2d", 0, 0.5, 0.5], ["O", "4i", 0.2517, 0, 0.1769], ["O", "8j", 0.0411, 0.2501, 0.2942]]}}, "notes_on_the_results": {"notes": ["Through its 11 O, Sr shares faces with 4 Sr, 3 Zn and 3 Po, edges with 2 Sr, 1 Zn and 1 Po, and corners with 10 Sr. Through its 6 O, Zn shares faces with 6 Sr, edges with 2 Sr, and corners with 6 Po. Through its 6 O, Po shares faces with 6 Sr, edges with 2 Sr, and corners with 6 Zn.", "The formation energy is relative to fcc Sr (ferromagnetic in r²SCAN, unlike the real metal; the moments lower that metal by about 8 meV per Sr atom), hcp Zn, simple cubic Po and O₂ molecules.", "The relaxed crystal is itself among the listed phases, one built by analogy with a form of Sr₂ZnTeO₆.", "No moments survive from a start with parallel spins.", "The band gap is direct, at Γ.", "Spin–orbit coupling changes the gap by at most a third, and on average narrows the direct gaps by under a third of the least one, so the bands are taken not to be inverted by it."]}, "run_times": {"relaxation_and_ground_state": ["The learned potential PET-MAD, first guess at the structure, which DFT may not use (10 atoms): 11 s on 4 vCPUs (AMD EPYC).", "Our DFT code, r²SCAN single point, 4 runs (10 atoms): from 5 s (108 k-points) to 21 s (384 k-points) on 4 vCPUs, summing to 57 s.", "Our DFT code, r²SCAN relaxation (10 atoms, 5×5×5 k-mesh, 7 steps): 12 s on 16 vCPUs (AMD EPYC).", "Our DFT code, r²SCAN single point with band energies (10 atoms, 192 k-points, bands at 258 k-points): 6 s on 16 vCPUs (AMD EPYC).", "Our DFT code, r²SCAN single point with band energies (10 atoms, 192 k-points, bands at 25 k-points): 10 s on 4 vCPUs (AMD EPYC).", "Our DFT code, r²SCAN+SOC single point with band energies, 2 runs (10 atoms, 108 k-points): 13 s (bands at 11 k-points) and 1.8 min (with a search for the band edges over many further k-points) on 16 vCPUs.", "Together these used 41 vCPU-minutes."]}}